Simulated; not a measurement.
{"formula": "Pt2PdSn", "space_group": "P4/mmm", "property": "band gap", "method": {"name": "HSE06, without phonons or spin–orbit coupling", "program": "dft", "known_error": "In our tests HSE06 closed several narrow gaps, of up to 0.3 eV, and an optical one of 0.75 eV. A zero can also be false where the real crystal has a lower symmetry."}, "structure": {"cell": {"a": 4.014, "c": 4.016}, "sites": [["Pt", "2e", 0, 0.5, 0.5], ["Pd", "1a", 0, 0, 0], ["Sn", "1c", 0.5, 0.5, 0]], "relaxed_in": "r²SCAN", "starting_structure": "a calculated one from the Alexandria database"}, "values": {"band_gap_eV": 0.0, "band_gap_with_spin_orbit_eV": null}, "ground_state": {"method": "r²SCAN", "program": "dft", "energy_above_hull_meV_per_atom": 0, "band_gap_eV": 0.0, "band_gap_with_spin_orbit_eV": 0.0, "magnetic_order": "none"}, "notes_on_the_results": {"notes": ["HSE06 with spin–orbit coupling wasn't run, since so plain a metal would have no gap with it either."]}, "run_times": {"this_property": ["HSE06 single point with band energies (4 atoms, 250 k-points, bands at 5 k-points): 45 s on 16 vCPUs (AMD EPYC)."]}}